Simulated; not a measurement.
{"formula": "ScMn2Co9", "space_group": "R-3m", "property": "plasma frequency and Fermi velocity", "method": {"name": "r²SCAN", "program": "The DFT code and BoltzTraP2 26.3.1", "known_error": "In our tests on 28 metals, its plasma frequencies missed the measured ones by 13% in the median and were mostly too high, most of all in the magnets Fe and FeSn, at 1.7 and 2.6 times the measured."}, "notes": ["BoltzTraP2 interpolated the bands from 1030 irreducible k-points. The sums over the Fermi surface are at 300 K, without spin–orbit coupling. The plasma frequency is Drude's, unscreened. All electrons are taken to have one mean free path λ, which isn't calculated. Correlations that make electrons heavier are left out.", "These are the figures of the magnetic order that is given, and can change much with that order.", "The remaining notes are on the crystal's structure and ground state.", "r²SCAN puts the magnetic metals Cr, Fe and Co too low in energy beside many of their compounds, so one that has been made can seem unstable, most of all where that element is among its competing phases.", "r²SCAN can give a metal moments that are too large, or that the real one lacks, and can choose the wrong order."], "structure": {"cell": {"a": 4.746, "c": 23.171}, "sites": [["Sc", "3a", 0, 0, 0], ["Mn", "6c", 0, 0, 0.1462], ["Co", "3b", 0, 0, 0.5], ["Co", "6c", 0, 0, 0.3346], ["Co", "18h", 0.1638, 0.8362, 0.2477]], "relaxed_in": "r²SCAN", "starting_structure": "a calculated one from the Alexandria database"}, "values": {"plasma_frequency_eV": 4.31, "rms_fermi_velocity_1e5_m_per_s": 3.27, "resistivity_times_mean_free_path_1e-16_ohm_m2": 12.1, "lowest_plasma_frequency_eV": 4.17, "highest_plasma_frequency_eV": 4.37, "resistivity_times_mean_free_path_along_best_axis_1e-16_ohm_m2": 11.4, "resistivity_times_mean_free_path_along_worst_axis_1e-16_ohm_m2": 14.0, "spin_polarisation_of_current_percent": 62}, "ground_state": {"method": "r²SCAN", "program": "dft", "energy_above_hull_meV_per_atom": 57, "magnetic_order": "ferromagnetic"}, "notes_on_the_results": {"notes": ["The plasma frequency is 4.37 eV in the ab plane and 4.17 along c, with a root mean square of 4.31.", "The resistivity times λ is 11.4 × 10⁻¹⁶ Ω m² in the ab plane and 14.0 along c, with a harmonic mean of 12.1.", "The mean plasma frequency is 3.88 eV for the majority spin and 1.87 eV for the minority spin, which add in squares. In these sums the two spins have 0.14 and 0.69 states per eV and atom, with root-mean-square velocities of 7.28 and 1.55 × 10⁵ m/s. With one relaxation time, the current's spin polarisation is 62%, in favour of the majority spin."]}, "run_times": {"this_property": ["r²SCAN single point with band energies, 11 runs (12 atoms, 784 k-points, spin-polarised): from 16 s (bands at 58 k-points) to 95 s (bands at 320 k-points) on 16 vCPUs, summing to 8.2 min.", "BoltzTraP2, band interpolation and Boltzmann transport, 4 runs (12 atoms, 17 bands): from 21 s (144 irreducible k-points) to 32 s (396 irreducible k-points) on 4 vCPUs (Intel Xeon), summing to 1.9 min.", "Together these used 2.3 vCPU-hours."]}}